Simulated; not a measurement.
{"series": "recombinative desorption, as the reaction changes (crystal: Si; face: (001)-2×1; cover of the other sites: H; site: two neighbouring top atoms that aren't dimerised; top layers: with its top layer of Ge)", "what_changes": "the reaction", "about": "These values are gathered from the members' own records, and the series may have further members that aren't given here. A pair of members is compared in the methods that have both. The methods disagree on it if two put it in opposite orders, each by more than any stated margin, and it's otherwise too close to tell if one is within that margin. Signs are counted likewise. A percentage is null where the mean size is within the margin. Agreement between methods doesn't show that they're right.", "quantities": [{"quantity": "the reaction energy, in eV", "methods_and_checks": [{"for": ["Cl* + H* → HCl(g), with one atom from each of two neighbouring top atoms that aren't dimerised (GeH–Cl and GeH–H)"], "about": "Plane-wave PAW DFT on slabs in the DFT code, with no zero-point terms. A learned potential proposed the structures, r²SCAN+rVV10 converged them, and any other method is a single point on those. This sort of step missed our check against measurements. Against 6 measured barriers to the desorption of H₂ from Si, Ge and diamond, and of HCl and HBr from Ge, with zero-point terms added and the lowest of our mechanisms for each, r²SCAN+rVV10 was off by 0.33 eV on average (15% of their mean size), and too high in 4. On the same structures the error was 0.34 eV (15%) in HSE06-D3(BJ), 0.43 eV (19%) in rev-vdW-DF2, 0.49 eV (21%) in RPBE. Of 8 differences over 0.3 eV between those cases, r²SCAN+rVV10 had the right sign in 8, and was off by 0.63 eV (39%) on average. Most of the references rest on desorption peaks with an assumed prefactor, and are uncertain by about 15%. The largest misses, on diamond, are each for one mechanism. RPBE has no dispersion term, so can put a state that dispersion binds, as it does a large adsorbed molecule, far too high. The methods' agreement is therefore also counted without it."}, {"for": ["H* + H* → H₂(g), with one atom from each of two neighbouring top atoms that aren't dimerised (GeH–H and GeH–H)"], "about": "Plane-wave PAW DFT on slabs in the DFT code, with no zero-point terms. A learned potential proposed the structures, r²SCAN+rVV10 converged them, and any other method is a single point on those. This sort of step missed our check against measurements. Against 6 measured barriers to the desorption of H₂ from Si, Ge and diamond, and of HCl and HBr from Ge, with zero-point terms added and the lowest of our mechanisms for each, r²SCAN+rVV10 was off by 0.33 eV on average (15% of their mean size), and too high in 4. On the same structures the error was 0.34 eV (15%) in HSE06-D3(BJ), 0.43 eV (19%) in rev-vdW-DF2, 0.49 eV (21%) in RPBE. Of 8 differences over 0.3 eV between those cases, r²SCAN+rVV10 had the right sign in 8, and was off by 0.63 eV (39%) on average. Most of the references rest on desorption peaks with an assumed prefactor, and are uncertain by about 15%. The largest misses, on diamond, are each for one mechanism. RPBE has no dispersion term, so can put a state that dispersion binds, as it does a large adsorbed molecule, far too high. The methods' agreement is therefore also counted without it. A value “on a cluster” is a hybrid's on the slab, corrected to the named method on a cluster that is cut from it, and so isn't independent of that hybrid's."}], "members": [{"member": "Cl* + H* → HCl(g), with one atom from each of two neighbouring top atoms that aren't dimerised (GeH–Cl and GeH–H)", "r²SCAN+rVV10": 0.47, "HSE06-D3(BJ)": 0.49, "rev-vdW-DF2": 0.42, "RPBE": -0.01, "ωB97M-V": 0.5}, {"member": "H* + H* → H₂(g), with one atom from each of two neighbouring top atoms that aren't dimerised (GeH–H and GeH–H)", "r²SCAN+rVV10": -0.06, "CCSD(T) on a cluster": -0.04, "HSE06-D3(BJ)": -0.02, "rev-vdW-DF2": -0.13, "RPBE": -0.36, "ωB97M-V on a cluster": 0.01}], "agreement": {"margin": 0.03, "all methods but RPBE and CCSD(T) on a cluster and ωB97M-V on a cluster": {"on_each_member's_sign": {"agree": 1, "disagree": 0, "too_close_to_tell": 1}, "on_each_pair's_order": {"agree": 1, "disagree": 0}}, "all methods": {"on_each_member's_sign": {"agree": 0, "disagree": 0, "too_close_to_tell": 2}, "on_each_pair's_order": {"agree": 1, "disagree": 0}}, "HSE06-D3(BJ) against r²SCAN+rVV10": {"on_each_member's_sign": {"agree": 1, "disagree": 0, "too_close_to_tell": 1}, "on_each_pair's_order": {"agree": 1, "disagree": 0}, "mean_difference": 0.03, "mean_absolute_difference_as_percent_of_the_mean_size": 11.3, "mean_absolute_difference_in_changes_between_members_as_percent_of_their_mean_size": 3.8}, "rev-vdW-DF2 against r²SCAN+rVV10": {"on_each_member's_sign": {"agree": 2, "disagree": 0}, "on_each_pair's_order": {"agree": 1, "disagree": 0}, "mean_difference": -0.06, "mean_absolute_difference_as_percent_of_the_mean_size": 22.6, "mean_absolute_difference_in_changes_between_members_as_percent_of_their_mean_size": 3.8}, "RPBE against r²SCAN+rVV10": {"on_each_member's_sign": {"agree": 1, "disagree": 0, "too_close_to_tell": 1}, "on_each_pair's_order": {"agree": 1, "disagree": 0}, "mean_difference": -0.39, "mean_absolute_difference_as_percent_of_the_mean_size": 147.2, "mean_absolute_difference_in_changes_between_members_as_percent_of_their_mean_size": 34.0}}}]}